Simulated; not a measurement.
{"property": "adsorption energy beyond DFT", "adsorbate": "F", "adsorbate_name": "fluorine atom", "adsorbate_formula": "F", "surface": "TiN(111), with a full layer of NH in the places of the next N", "series": ["Adsorption of single atoms on TiN(111), with a full layer of NH in the places of the next N, changing the element", "Adsorption of the radicals CH3, NH2, OH and F on TiN(111), with a full layer of NH in the places of the next N, changing the element", "Adsorption of F on NHx-ended nitrides, changing the nitride", "Adsorption of F on TiN(111), changing how the surface is ended"], "definition": "The energy of the slab with one adsorbate, less those of the relaxed clean slab and the free adsorbate, so that a negative one means binding. It has no zero-point, thermal or spin–orbit term.", "slab": "The slab was cut from the bulk crystal, with 7 atomic layers, of which 4 are Ti. The lowest 3 are held at the bulk's places. A held layer of O covers its back. Its cell has 48 Ti, 48 N, 12 H and 12 O, and one adsorbate on one side, which is 1.08 per nm².", "structures": "A value beyond DFT is from single points on r²SCAN+rVV10's lattice and structures, and not at its own minimum. The structure with the adsorbate is the lowest found in which it stays whole, from poses that learned potentials proposed. It is bonded to 1 Ti of the surface. Within the slab 3 Ti–N bonds opened.", "methods": {"RPA": "Exact exchange and the RPA's correlation on PBEsol's orbitals, with PAW, cutoffs of 570 eV for the orbitals and 200 eV for the response, and the DFT code's own corrections for that cutoff and for the mesh. It takes the whole slab, without spin, in a cell 24 Å high, with a shifted 2×2 mesh, and the free adsorbate in a box, spin-polarised, with 1 unpaired electron. The slab has Fermi–Dirac smearing of 0.1 eV.", "the functionals": "Plane-wave PAW DFT, with a dipole correction and Gaussian smearing of 0.2 eV, extrapolated to none. r²SCAN+rVV10 relaxed the slabs at a cutoff of 570 eV with a shifted 2×2 mesh, and their energies are single points with a shifted 3×3 mesh. rev-vdW-DF2, vdW-DF2 and RPBE each relaxed the lowest structure and its references again, with no search of its own (so a looser form may be lower in it) and with the slab scaled to its own lattice, at 510 eV (570 for vdW-DF2). The free adsorbate is in a box, at Γ with 0.01 eV of smearing. The DFT code's cutoffs are the middle of a smooth edge, and its single points have its search for lower electronic states. The slab's runs have no spin, and that with the adsorbate was tested for a magnetic state."}, "known_errors": {"beyond DFT": "This sort of face and adsorbate is unchecked against measurements. In tests of convergence alone, a finer mesh or a higher response cutoff moved the RPA by 0.01 eV (1%) on average.", "the functionals": "This sort of face wasn't checked against measurements. On others r²SCAN+rVV10 mostly bound small adsorbates too strongly, with mean errors of 23% for atoms, radicals and CO on bare metals, 31% for other molecules there and 41% on bare conducting compounds. Against the RPA on its own structures, on Cu, Ru, Mo and TiN, r²SCAN+rVV10 bound molecules more strongly by 0.42 eV on average (44%, in 38 cases), and atoms and radicals by 0.45 eV (12%, in 17). rev-vdW-DF2 did so by 21% and 13%. In 70 random cases, two searches that were at least as thorough as this one differed by over 0.05 eV in five (by up to 1.2 eV, or about 50%), and in a sixth only one of them found a minimum with the molecule whole. So a lower structure is missed in a few per cent or more. In 25 cases, 1.3 to 2 times the area moved the energy by 0.02 eV on average (1%), and 0.19 at most. On ten metallic faces two more held layers moved CO's and O's energies by 0.06 eV on average (2%), and by 0.13 at most."}, "notes": ["The full, ordered layer is an idealised ending."], "adsorption_energy_eV": {"RPA": -3.58, "r²SCAN+rVV10": -4.37, "rev-vdW-DF2": -4.38, "vdW-DF2": -4.91, "RPBE": -4.34}, "agreement": "All the methods agree on the sign.", "structure": {"about": "In Å, from the slab's nearest atom, with z along the outward normal.", "cell_ang": [[10.347, 0.0, 0.0], [-5.174, 8.961, 0.0], [0.0, 0.0, 27.0]], "adsorbate": ["F 0.00 0.00 1.79"], "nearest_atoms_of_the_slab": ["Ti 0.00 0.00 0.00", "H -1.22 2.10 0.28", "H 2.43 -0.01 0.28", "H -1.22 -2.11 0.27", "N -0.91 1.58 -0.54", "N 1.83 0.00 -0.54", "N -0.91 -1.58 -0.55", "H 1.72 2.98 0.30", "H 1.72 -3.00 0.30", "H -3.45 -0.01 0.30", "N 0.88 -1.52 -3.03", "N 0.88 1.52 -3.03", "N -1.76 0.00 -3.03"]}, "run_times": ["the RPA on PBEsol's orbitals, in the DFT code, 2 runs (120 to 121 atoms): 162 to 175 s each on one H200.", "the RPA on PBEsol's orbitals, in the DFT code (1 atoms): 12 s on one H100."]}